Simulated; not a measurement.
{"material": "amorphous SiO₂/largely crystalline HfO₂ with an oxide layer of 75% Ac and 25% Y", "family": "dipole layers between amorphous silica and largely crystalline hafnia", "design": {"dopant": "Y", "codopant": "Ac", "share": 75}, "added_cations_1e14_per_cm2": {"Ac": 5.44, "Y": 1.81}, "method": "Learned potentials made this structure. NEP89 quenched the two films, and PET-MAD relaxed them, and then, with every mass set to 25 u, melted the middle of the stack at 5000 K, held it at 3200 K for 4.5 ps, cooled it to 1400 K in 9 ps and then to 100 K, and relaxed it. r²SCAN at 500 eV (PAW, Γ point, dipole correction) then relaxed it for up to 12 steps, towards 0.12 eV/Å. Atoms tagged 0 stayed where the potentials put them, and those tagged 2 moved as one body. The undoped stacks' and crystalline oxides' values were calculated beforehand in the DFT code, with the same PAW files. A threshold shift is the vacuum step of a blank, which is the same stack with a layer of HfO₂, less this stack's.", "check_against_measurements": "This method missed its check: for six elements, differences between mean shifts were 0.32 V off, where 0.25 was allowed and predicting no change gives 0.44. That supports a large change's direction, and not its size. The other quantities are unchecked. No measured shift was compared for Ac. Measured with Y alone, in other stacks: −0.14 V for 0.1 nm of its oxide, and −0.22 V for 0.7 nm (Zheng et al., IEEE Transactions on Electron Devices, 2022).", "limits": "There is no silicon channel, gate metal or fixed charge, and the layer was put at the interface by hand. The potentials have no explicit long-range electrostatics. PET-MAD's energies favour large dipoles more than r²SCAN's do, so it probably exaggerates differences between layers. The slab's free faces can set its gap. The melt's height is fixed by an assumed volume for each oxide, which the added thickness mostly repeats.", "note": "This is one small glass. Its step scatters from glass to glass by 0.6 to 1.2 V, depending on the layer, so only the mean of many is a prediction. A state's shares are as the DFT code divides it among the atoms, and another division would give other shares.", "zero_of_the_shifts": "The blank only adds HfO₂ to HfO₂, which should shift nothing, yet its vacuum step lies 0.26 ± 0.05 V from that of the stack with no layer, for an unknown cause. So the zero of these shifts is unsure by about that much, and those from the blank were mostly more negative than the measured ones.", "threshold_shift_of_all_cells_V": {"mean": -0.555, "standard_error": 0.07, "cells": 128, "mean_from_the_stack_with_no_layer": -0.291}, "r2SCAN": {"vacuum_step_hafnia_less_silica_eV": -1.225, "slab_gap_eV": 4.021, "highest_filled_state_shares": {"O": 0.95, "Si": 0.0, "Hf": 0.04, "Ac": 0.01, "Y": 0.0}, "lowest_empty_state_shares": {"O": 0.43, "Si": 0.0, "Hf": 0.55, "Ac": 0.01, "Y": 0.0}, "threshold_shift_V": -0.276, "largest_force_left_eV_per_angstrom": 0.078, "dopants": {"Ac": {"effective_coordination_number": 6.8, "oxygen_bond_angstrom": 2.596, "share_of_its_oxygens_on_Si": 0.33, "share_of_its_oxygens_on_Hf": 0.73}, "Y": {"effective_coordination_number": 4.21, "oxygen_bond_angstrom": 2.174, "share_of_its_oxygens_on_Si": 1.0, "share_of_its_oxygens_on_Hf": 0.0}}, "Si_O_Si_bridges": 39, "oxygens_on_one_Si": 18, "O_O_bonds": 0}, "structure_from_the_learned_potentials": {"cell_angstrom": [10.5, 10.5, 30.0], "elements": "O Si O O O O Si O O O Si O O O Si O O Si O Si O Si O O O Si O Si Si O Si Si O O O O Si O O O O O Si O O O O O Si Si Si Si O O O O O O O O Si O O Si Si Si O O Si O Si O O Hf O Hf Hf Hf Hf O Hf O Hf Hf O O Hf O Hf O Hf O Hf O O Hf O O O Hf O Hf O O O O O O O O O O Hf O O O O O O O O O O O Hf Hf Hf O Hf O O Hf O O O O Hf O Hf O Hf O O O Ac O O O O O Ac O O Y O O Ac Y Ac Ac O Ac O O", "tags": "01010000100110100100010101110100001000111101111011010101101111101001001111221122122112121211222211111221222112212122211112221221111212111222212111111111111111111111", "positions_angstrom": [[2.121, 7.28, 5.33], [7.451, 8.609, 13.604], [10.264, 1.556, 8.065], [7.899, 9.93, 14.363], [2.691, 8.242, 7.82], [8.355, 8.876, 6.885], [4.831, 10.38, 6.214], [0.05, 10.174, 6.105], [7.281, 2.979, 16.381], [6.27, 8.581, 8.453], [0.687, 0.964, 6.842], [3.68, 0.792, 9.999], [1.256, 2.013, 9.936], [10.127, 7.461, 5.702], [0.822, 7.469, 11.353], [0.096, 8.623, 8.117], [5.405, 4.219, 6.48], [5.93, 7.167, 9.447], [1.073, 3.748, 7.67], [0.381, 2.865, 8.825], [3.674, 9.359, 5.636], [6.871, 3.742, 14.975], [3.021, 3.514, 5.807], [8.326, 8.486, 12.222], [0.8, 4.905, 5.347], [4.785, 9.662, 17.203], [5.969, 10.382, 16.331], [8.804, 6.024, 14.143], [0.868, 6.426, 5.914], [7.302, 6.804, 10.274], [1.425, 3.586, 6.095], [3.498, 0.993, 8.437], [4.831, 1.484, 5.74], [4.603, 10.494, 7.807], [8.171, 1.604, 12.097], [6.742, 6.724, 6.723], [9.913, 8.779, 6.655], [4.023, 2.496, 8.039], [5.371, 1.415, 12.004], [0.373, 2.745, 12.3], [0.768, 8.817, 12.22], [6.808, 3.745, 11.911], [6.857, 8.356, 6.967], [3.126, 5.504, 15.641], [1.326, 6.293, 12.319], [9.778, 3.727, 9.613], [4.014, 8.473, 16.435], [1.055, 6.288, 7.533], [4.63, 8.338, 12.191], [3.996, 4.367, 14.877], [1.317, 7.613, 8.423], [8.484, 7.138, 11.325], [0.813, 2.128, 5.692], [9.881, 7.181, 10.587], [2.126, 0.716, 7.584], [3.699, 7.377, 13.031], [7.814, 7.293, 14.55], [6.137, 9.443, 5.971], [5.968, 8.553, 13.052], [1.747, 7.416, 9.991], [3.938, 0.799, 11.567], [2.472, 3.943, 10.877], [3.924, 9.754, 12.014], [5.452, 5.758, 7.094], [6.702, 2.241, 12.416], [3.242, 7.932, 6.302], [4.287, 6.706, 6.487], [4.89, 7.522, 10.705], [4.372, 2.923, 6.496], [5.309, 5.519, 8.7], [1.716, 2.655, 11.361], [8.683, 5.936, 12.471], [1.155, 9.943, 21.079], [7.607, 0.92, 15.799], [2.525, 3.382, 22.648], [4.275, 4.796, 23.134], [3.327, 2.336, 17.467], [8.82, 0.351, 19.587], [4.275, 10.043, 23.148], [6.03, 5.908, 22.854], [5.853, 8.686, 20.515], [9.524, 3.378, 22.652], [0.775, 4.793, 23.134], [2.537, 7.527, 20.897], [2.619, 8.513, 19.156], [2.525, 0.656, 22.852], [9.128, 6.849, 20.566], [4.274, 8.669, 24.62], [0.582, 8.178, 18.455], [7.771, 3.42, 24.607], [2.394, 0.026, 19.767], [8.188, 5.0, 20.923], [9.526, 2.127, 24.236], [2.524, 8.63, 22.664], [4.272, 3.424, 24.605], [0.776, 10.041, 23.148], [1.523, 6.86, 17.213], [7.334, 7.482, 20.025], [6.64, 5.652, 17.801], [0.277, 0.334, 16.476], [5.28, 3.013, 18.38], [7.777, 4.794, 23.138], [0.775, 6.228, 24.665], [3.828, 0.331, 17.846], [4.276, 0.985, 24.664], [6.022, 3.383, 22.65], [6.023, 8.631, 22.664], [0.562, 7.346, 20.561], [9.24, 3.86, 18.426], [0.776, 0.984, 24.666], [0.778, 3.422, 24.605], [10.202, 6.151, 14.877], [2.526, 7.375, 24.244], [4.525, 7.295, 20.715], [7.781, 6.227, 24.668], [9.525, 0.65, 22.857], [6.027, 0.656, 22.854], [10.186, 1.595, 20.182], [1.408, 2.012, 16.852], [2.938, 2.005, 19.728], [9.6, 6.524, 18.593], [9.526, 5.906, 22.85], [9.523, 8.627, 22.663], [4.275, 6.229, 24.664], [9.442, 3.405, 20.426], [7.774, 10.041, 23.15], [6.026, 2.132, 24.235], [7.627, 2.412, 19.82], [2.523, 3.97, 20.315], [7.375, 10.266, 20.885], [10.083, 8.786, 16.746], [2.526, 2.132, 24.234], [5.636, 8.926, 18.441], [2.524, 5.908, 22.849], [2.621, 1.529, 12.192], [2.545, 4.066, 18.185], [7.127, 3.826, 18.242], [7.776, 0.982, 24.67], [9.527, 7.374, 24.244], [0.776, 8.669, 24.62], [6.027, 7.377, 24.245], [4.306, 4.252, 21.048], [7.771, 8.668, 24.621], [4.272, 10.152, 20.923], [10.283, 0.382, 12.992], [8.196, 4.572, 14.556], [5.628, 4.723, 15.075], [0.974, 10.273, 18.332], [0.642, 4.425, 20.967], [3.868, 2.961, 15.687], [3.965, 6.384, 17.899], [2.579, 5.88, 19.802], [9.497, 1.327, 15.202], [3.348, 5.581, 11.7], [8.525, 0.496, 17.547], [1.147, 10.084, 14.882], [5.407, 2.023, 20.66], [9.008, 3.706, 11.523], [0.498, 4.673, 16.96], [7.857, 7.811, 17.483], [6.694, 2.318, 14.141], [1.866, 7.698, 14.742], [9.305, 8.936, 19.39], [3.721, 4.315, 13.325]]}, "structure_after_r2SCAN": {"cell_angstrom": [10.5, 10.5, 30.0], "elements": "O Si O O O O Si O O O Si O O O Si O O Si O Si O Si O O O Si O Si Si O Si Si O O O O Si O O O O O Si O O O O O Si Si Si Si O O O O O O O O Si O O Si Si Si O O Si O Si O O Hf O Hf Hf Hf Hf O Hf O Hf Hf O O Hf O Hf O Hf O Hf O O Hf O O O Hf O Hf O O O O O O O O O O Hf O O O O O O O O O O O Hf Hf Hf O Hf O O Hf O O O O Hf O Hf O Hf O O O Ac O O O O O Ac O O Y O O Ac Y Ac Ac O Ac O O", "tags": "01010000100110100100010101110100001000111101111011010101101111101001001111221122122112121211222211111221222112212122211112221221111212111222212111111111111111111111", "positions_angstrom": [[2.121, 7.28, 5.33], [7.317, 8.625, 13.482], [10.264, 1.556, 8.065], [7.739, 9.913, 14.295], [2.691, 8.242, 7.82], [8.355, 8.876, 6.885], [4.831, 10.38, 6.214], [0.05, 10.174, 6.105], [7.022, 3.007, 16.256], [6.27, 8.581, 8.453], [0.687, 0.964, 6.842], [3.585, 0.775, 9.984], [1.177, 1.972, 9.954], [10.127, 7.461, 5.702], [0.737, 7.464, 11.314], [0.096, 8.623, 8.117], [5.405, 4.219, 6.48], [5.877, 7.175, 9.424], [1.073, 3.748, 7.67], [0.381, 2.865, 8.825], [3.674, 9.359, 5.636], [6.67, 3.759, 14.838], [3.021, 3.514, 5.807], [8.248, 8.498, 12.133], [0.8, 4.905, 5.347], [4.494, 9.698, 17.025], [5.72, 10.377, 16.175], [8.624, 6.015, 14.031], [0.868, 6.426, 5.914], [7.245, 6.789, 10.217], [1.425, 3.586, 6.095], [3.498, 0.993, 8.437], [4.831, 1.484, 5.74], [4.603, 10.494, 7.807], [8.038, 1.627, 11.967], [6.742, 6.724, 6.723], [9.913, 8.779, 6.655], [4.023, 2.496, 8.039], [5.269, 1.375, 11.925], [0.25, 2.821, 12.249], [0.67, 8.822, 12.148], [6.666, 3.748, 11.746], [6.857, 8.356, 6.967], [2.95, 5.523, 15.478], [1.211, 6.28, 12.272], [9.737, 3.733, 9.542], [3.696, 8.544, 16.236], [1.055, 6.288, 7.533], [4.489, 8.36, 12.107], [3.809, 4.379, 14.724], [1.317, 7.613, 8.423], [8.426, 7.147, 11.247], [0.813, 2.128, 5.692], [9.817, 7.183, 10.502], [2.126, 0.716, 7.584], [3.606, 7.353, 12.933], [7.602, 7.268, 14.393], [6.137, 9.443, 5.971], [5.848, 8.642, 12.901], [1.718, 7.405, 9.982], [3.808, 0.808, 11.557], [2.265, 4.013, 10.722], [3.731, 9.76, 11.984], [5.452, 5.758, 7.094], [6.572, 2.256, 12.288], [3.242, 7.932, 6.302], [4.287, 6.706, 6.487], [4.806, 7.572, 10.617], [4.372, 2.923, 6.496], [5.309, 5.519, 8.7], [1.608, 2.72, 11.343], [8.573, 5.929, 12.366], [0.82, 9.954, 20.921], [7.364, 0.946, 15.67], [2.184, 3.389, 22.474], [3.934, 4.803, 22.96], [3.103, 2.384, 17.307], [8.54, 0.367, 19.445], [3.934, 10.05, 22.974], [5.688, 5.915, 22.68], [5.527, 8.694, 20.337], [9.182, 3.385, 22.478], [0.434, 4.801, 22.96], [2.19, 7.558, 20.713], [2.3, 8.563, 18.998], [2.183, 0.663, 22.678], [8.814, 6.833, 20.316], [3.932, 8.676, 24.445], [0.288, 8.204, 18.242], [7.43, 3.428, 24.433], [2.058, 0.08, 19.618], [7.859, 4.989, 20.721], [9.184, 2.134, 24.062], [2.183, 8.637, 22.49], [3.93, 3.431, 24.431], [0.435, 10.049, 22.974], [1.275, 6.885, 17.053], [7.024, 7.518, 19.876], [6.379, 5.699, 17.595], [0.052, 0.399, 16.318], [5.022, 3.082, 18.22], [7.436, 4.801, 22.963], [0.433, 6.235, 24.491], [3.576, 0.376, 17.7], [3.934, 0.992, 24.49], [5.681, 3.391, 22.476], [5.681, 8.638, 22.49], [0.226, 7.373, 20.377], [8.977, 3.896, 18.278], [0.434, 0.991, 24.492], [0.436, 3.43, 24.431], [10.017, 6.172, 14.748], [2.184, 7.382, 24.069], [4.194, 7.319, 20.555], [7.439, 6.235, 24.494], [9.184, 0.658, 22.682], [5.686, 0.663, 22.68], [9.938, 1.61, 20.01], [1.179, 2.076, 16.689], [2.643, 2.04, 19.555], [9.286, 6.576, 18.354], [9.185, 5.913, 22.676], [9.182, 8.634, 22.489], [3.934, 6.236, 24.489], [9.148, 3.398, 20.252], [7.432, 10.048, 22.976], [5.684, 2.139, 24.061], [7.366, 2.381, 19.648], [2.207, 4.004, 20.134], [7.06, 10.274, 20.72], [9.847, 8.839, 16.536], [2.185, 2.14, 24.059], [5.299, 8.912, 18.266], [2.182, 5.915, 22.675], [2.544, 1.62, 12.165], [2.328, 4.108, 18.02], [6.87, 3.895, 18.096], [7.434, 0.99, 24.495], [9.185, 7.381, 24.069], [0.434, 8.676, 24.445], [5.686, 7.384, 24.071], [3.971, 4.274, 20.889], [7.429, 8.675, 24.447], [3.945, 10.172, 20.763], [10.123, 0.414, 12.866], [8.024, 4.562, 14.443], [5.444, 4.76, 14.849], [0.675, 10.311, 18.177], [0.319, 4.446, 20.802], [3.715, 2.973, 15.54], [3.713, 6.421, 17.77], [2.236, 5.911, 19.643], [9.248, 1.368, 15.075], [3.217, 5.593, 11.602], [8.224, 0.515, 17.421], [0.975, 10.187, 14.761], [5.114, 2.011, 20.464], [8.886, 3.718, 11.418], [0.26, 4.676, 16.768], [7.561, 7.933, 17.276], [6.531, 2.343, 13.995], [1.693, 7.76, 14.644], [8.995, 8.962, 19.181], [3.515, 4.265, 13.173]]}, "run_times": ["melt and quench of 2 cells with the learned potential PET-MAD, 64 runs (164 atoms): 2,298 to 8,428 s each on 4 vCPUs (AMD EPYC, Intel Xeon).", "r²SCAN relaxation, 128 runs (164 atoms): 363 to 3,059 s each on 16 vCPUs (AMD EPYC, Intel Xeon).", "HSE06 single point, 4 runs (164 atoms): 1,008 to 1,417 s each on 16 vCPUs (AMD EPYC, Intel Xeon)."]}